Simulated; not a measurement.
{"formula": "GaH2(BH4)", "space_group": "C2/c", "property": "Bader charges", "method": {"name": "r²SCAN+rVV10, with Bader's analysis of the density", "program": "our DFT code", "known_error": "In our tests on over 100 crystals, our DFT code's and VASP's mean charges of an element differed by 0.01 e in the median, and by about 0.3 e at most, in perchlorates, where our DFT code's match a calculation with all the electrons."}, "notes": ["Sites are numbered by element in the order of the structure's list, and are given only where an element's atoms differ by 0.05 e or more.", "A Bader charge is not an oxidation state: in a salt it's usually smaller, and in an alloy it also counts how the atoms share the space.", "Our own script averages the atoms' charges, and gives any maximum of the density on a bond between two like atoms of a non-metal or metalloid to those atoms.", "The remaining notes are on the crystal's structure and ground state.", "The gap in r²SCAN+rVV10 is typically 20 to 30% too narrow, by our tests."], "values": {"mean_charges_e": {"Ga": 1.26, "B": 1.79, "H": -0.51}, "charges_of_unlike_sites_e": {"H1": -0.6, "H2": -0.59, "H3": -0.33, "H4": -0.59, "H5": -0.61, "H6": -0.33, "H7": -0.61, "H8": -0.33, "H9": -0.59}, "mean_basin_volumes_Å3": {"Ga": 14.2, "B": 3.6, "H": 10.0}}, "structure": {"cell": {"a": 13.417, "b": 8.726, "c": 9.787, "beta": 125.21}, "sites": [["Ga", "4e", 0, 0.189, 0.25], ["Ga", "8f", 0.1909, 0.384, 0.7859], ["B", "4e", 0, 0.6695, 0.25], ["B", "8f", 0.1524, 0.0667, 0.513], ["H", "8f", 0.0141, 0.2524, 0.6602], ["H", "8f", 0.0762, 0.0121, 0.3715], ["H", "8f", 0.0806, 0.2523, 0.1992], ["H", "8f", 0.0838, 0.4204, 0.8467], ["H", "8f", 0.1273, 0.0136, 0.6034], ["H", "8f", 0.1418, 0.477, 0.6268], ["H", "8f", 0.1596, 0.2048, 0.5223], ["H", "8f", 0.2401, 0.2636, 0.1288], ["H", "8f", 0.2494, 0.0243, 0.536]], "relaxed_in": "r²SCAN+rVV10", "starting_structure": "a calculated one from the Materials Project"}, "ground_state": {"method": "r²SCAN+rVV10", "program": "our DFT code", "energy_above_hull_meV_per_atom": 63, "magnetic_order": "none"}, "run_times": {"this_property": ["Our DFT code, r²SCAN+rVV10 single point with Bader charges (48 atoms, 84 k-points): 23 s on 16 vCPUs (AMD EPYC)."]}}